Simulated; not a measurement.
{"formula": "Ag3SbS4", "space_group": "I-42m", "property": "point defect", "of": {"defect": "S vacancy"}, "method": {"name": "r²SCAN supercell at one k-point, searched from several starting structures in PBEsol, corrected for its size, and set against HSE06's band edges", "program": "VASP 6.6.1, with our DFT code for the band edges and the permittivity, and pydefect 0.10.1 for the correction", "known_error": "Seven anion vacancies' levels were 0.6 eV from measured ones on average; formation energies were 0.5 eV off for Schottky and Frenkel pairs, nearly all in halides, and a like calculation of neutral oxygen vacancies was 0.8 eV off."}, "notes": ["The remaining notes are on the crystal's structure and ground state.", "r²SCAN puts Cu's and Ag's filled d levels too high, so such a compound's gap is typically 0.6 to 1.1 eV too narrow, and can close."], "caution": "Some of these results are doubtful; see the notes after them.", "structure": {"cell": {"a": 5.813, "c": 11.484}, "sites": [["Ag", "2a", 0, 0, 0], ["Ag", "4d", 0, 0.5, 0.25], ["Sb", "2b", 0, 0, 0.5], ["S", "8i", 0.2356, 0.2356, 0.3796]], "relaxed_in": "r²SCAN", "starting_structure": "a calculated one from the Open Quantum Materials Database"}, "values": {"host_band_gap_eV": 1.16, "stable_charges": [0], "further_charges_may_be_stable": true, "transition_levels": [], "formation_energy_with_fermi_level_at_valence_band_top_eV": {"0": 0.58}, "formation_energy_with_fermi_level_in_mid_gap_eV": 0.58, "growth_for_these_energies": {"favours_the_defect": "most", "chemical_potentials_from_elements_at_0_K_eV": {"S": 0.0}, "in_equilibrium_with": ["the phases into which the crystal would decompose, in its place", "solid AgS₂ (structure by analogy)", "solid AgSbS₂ from the Materials Project", "solid Ag₃SbS₃ from the Materials Project"]}}, "ground_state": {"method": "r²SCAN", "program": "our DFT code", "energy_above_hull_meV_per_atom": 14, "magnetic_order": "none"}, "notes_on_the_results": {"notes": ["Charges from +2 to 0 were calculated, in a supercell of 48 atoms whose images lie 10.8 Å apart. There, at one mean-value k-point, away from Γ, VASP relaxed six defect structures with PBEsol, and then, with r²SCAN, the best at each charge that the defect held. A relaxation stops, often at its first step in the second functional, once it is predicted to gain under 4 meV more in the first or 8 meV in the second, and that gain is counted. One that runs out of steps may have up to 50 meV left. The size correction (after Kumagai and Oba) uses a static permittivity taken as 10.1 to 10.8 by axis. In our DFT code's perturbation theory with r²SCAN a polar vibration is too near zero in frequency to fix the permittivity, and that vibration is taken as real and very soft. That functional gives this crystal a direct gap of only 0.50 eV, so the permittivity is a rough one, from a coarse k-mesh that avoids the points of high symmetry.", "Aligned by the mean electrostatic potential, HSE06's valence-band top lies 0.46 eV below r²SCAN's, and its conduction-band bottom 0.22 eV above r²SCAN's, whose gap is 0.48 eV with the supercell's settings. These values leave out spin–orbit coupling, which narrows the ground state's gap by 0.04 eV. Unless it is said below, a deep level stays put while those edges move, so its depth changes by that edge's shift.", "The defect is neutral at every Fermi level, with no level in the gap.", "At a charge of 0, its nearest Sb (at first 2.38 Å away) moves about 0.35 Å inwards, and its 3 nearest Ag (at first 2.54 to 2.58 Å away) move about 0.8 Å outwards.", "These energies put the crystal 14 meV per atom above its competing phases of other formulas, which is within the functional's error, so it is taken as level with them, which narrows the chemical potentials' range or fixes them.", "No run was made at a negative charge, since the search stops where PBEsol shows no level of the defect's own for more electrons, so such a state isn't ruled out.", "Another form of this crystal is 5 meV per atom lower, so this one may be unstable to a distortion that this supercell can't hold."]}, "run_times": {"this_property": ["Our DFT code, HSE06 single point with band energies (8 atoms, 75 k-points, bands at 4 k-points): 71 s on 16 vCPUs (AMD EPYC).", "Our DFT code, r²SCAN single point with band energies (8 atoms, 5×5×5 k-mesh, bands at 4 k-points): 10 s on 4 vCPUs (AMD EPYC).", "Our DFT code, r²SCAN DFPT permittivity and Born charges with their ground state (8 atoms, 75 k-points): 9.6 min on 4 vCPUs (AMD EPYC).", "Our DFT code, r²SCAN DFPT Γ-point phonons with their ground state (8 atoms, 75 k-points): 8.2 min on 16 vCPUs (AMD EPYC).", "pydefect, finite-size charge corrections, 3 runs: 2 to 3 s each on 4 vCPUs (AMD EPYC), summing to 7 s.", "Its runs, timed or not, include those on the perfect crystal, and any on an element, but not those behind its hull of competing phases."]}}